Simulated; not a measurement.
{"formula": "Fr2NiCl4", "space_group": "I4/mmm", "property": "electric field gradients and quadrupole couplings", "method": {"name": "r²SCAN+U+rVV10 (U = 2.4 eV on Ni)", "program": "our DFT code", "known_error": "In our tests on 74 crystals, none a known magnet or with a U, 83 quadrupole couplings lay typically 10% from the measured ones, but small ones can be far off, and in four salts with nearly degenerate d orbitals Fe's Mössbauer splittings were mostly 1.6 to 3 times too large."}, "notes": ["The gradients are for atoms at rest. Vzz is the tensor's principal value of largest size. A coupling is the size of eQVzz/h, for the isotope's tabulated quadrupole moment Q (Stone, IAEA, INDC(NDS)-0833, 2021). A site's number counts its element's sites in the structure's order.", "The gradient at Ni is less sure than the known error says. In our repeats of gradients over 0.3 × 10²¹ V/m² that passed our other checks, our DFT code's and VASP's sizes differed by over a quarter at 17 of 48 sites of Ni and 12 of 44 of Ir, against 4% of all others.", "We haven't compared a gradient at Fr with measurement, so the known error doesn't cover it.", "The gradients are those of the magnetic state, whose order, uneven filling of the orbitals or slight distortion can give a site a gradient or an asymmetry that the structure's symmetry forbids. Where it makes a site's atoms differ, the largest is given. An NQR line leaves out the hyperfine field of that order, which would split it.", "The values leave out spin–orbit coupling.", "The remaining notes are on the crystal's structure and ground state.", "Nearly all the compounds of Fr from which the hull is built are copies of like elements' compounds, so a missing competing phase is likelier than usual.", "In our tests on five chlorides and bromides, the gap in r²SCAN with a U was up to 1.5 eV too narrow.", "r²SCAN+U+rVV10 can choose the wrong magnetic order, or give one to a crystal that really has none."], "values": {"sites": {"Fr": {"Vzz_1e21_V_per_m2": 3.85, "asymmetry": 0.0}, "Ni": {"Vzz_1e21_V_per_m2": -5.73, "asymmetry": 0.0, "isotope": "61Ni", "quadrupole_coupling_size_MHz": 22.4, "highest_NQR_line_MHz": 11.2}, "Cl1": {"Vzz_1e21_V_per_m2": 14.3, "asymmetry": 0.07, "Vzz_axis": "at right angles to c (towards a neighbouring Ni)", "isotope": "35Cl", "quadrupole_coupling_size_MHz": 28.3, "highest_NQR_line_MHz": 14.2}, "Cl2": {"Vzz_1e21_V_per_m2": 10.0, "asymmetry": 0.0, "Vzz_axis": "along c (towards a neighbouring Ni)", "isotope": "35Cl", "quadrupole_coupling_size_MHz": 19.8, "highest_NQR_line_MHz": 9.89}}}, "structure": {"cell": {"a": 5.025, "c": 16.814}, "sites": [["Fr", "4e", 0, 0, 0.3533], ["Ni", "2a", 0, 0, 0], ["Cl", "4c", 0, 0.5, 0], ["Cl", "4e", 0, 0, 0.1409]], "relaxed_in": "r²SCAN+U+rVV10 (U = 2.4 eV on Ni)", "starting_structure": "a guess, made by putting other elements into another crystal's structure, with its cell estimated from like compounds, by learned potentials and a fit to DFT's volumes"}, "ground_state": {"method": "r²SCAN+U+rVV10", "program": "our DFT code", "energy_above_hull_meV_per_atom": 41, "magnetic_order": "antiferromagnetic"}, "notes_on_the_results": {"notes": ["By Löwdin's projections, Cl1's p orbital along the axis of Vzz holds 1.77 electrons, and the two across it 1.96 each on average; Cl2's p orbital along the axis of Vzz holds 1.81 electrons, and the two across it 1.95 each on average. These counts move charge from anions to cations, so they compare only between sites with like neighbours, and to about 0.03 electron. In our tests an imbalance of under 0.2 electron followed the gradient poorly."]}, "run_times": {"this_property": ["Our DFT code, r²SCAN+U+rVV10 single point with electric field gradients (14 atoms, 120 k-points, spin-polarised): 36 s on 16 vCPUs (Intel Xeon).", "Our DFT code, r²SCAN+U+rVV10 single point (14 atoms, 120 k-points, spin-polarised): 40 s on 16 vCPUs (Intel Xeon).", "Together these used 20 vCPU-minutes."]}}